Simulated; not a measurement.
{"formula": "CoNi2Pd6", "space_group": "Fmmm", "property": "plasma frequency and Fermi velocity", "method": {"name": "r²SCAN", "program": "The DFT code and BoltzTraP2 26.3.1", "known_error": "In our tests on 28 metals, its plasma frequencies missed the measured ones by 13% in the median and were mostly too high, most of all in the magnets Fe and FeSn, at 1.7 and 2.6 times the measured."}, "notes": ["BoltzTraP2 interpolated the bands from 2106 irreducible k-points. The sums over the Fermi surface are at 300 K, without spin–orbit coupling. The plasma frequency is Drude's, unscreened. All electrons are taken to have one mean free path λ, which isn't calculated. Correlations that make electrons heavier are left out.", "These are the figures of the magnetic order that is given, and can change much with that order.", "The remaining notes are on the crystal's structure and ground state.", "r²SCAN puts the magnetic metals Cr, Fe and Co too low in energy beside many of their compounds, so one that has been made can seem unstable, most of all where that element is among its competing phases.", "r²SCAN can give a metal moments that are too large, or that the real one lacks, and can choose the wrong order."], "structure": {"cell": {"a": 3.891, "b": 10.867, "c": 11.673}, "sites": [["Co", "4a", 0, 0, 0], ["Ni", "8i", 0, 0, 0.3346], ["Pd", "8h", 0, 0.3429, 0], ["Pd", "16m", 0, 0.1562, 0.1673]], "relaxed_in": "r²SCAN", "starting_structure": "a guess, made by putting other elements into another crystal's structure, and relaxing or resizing it with learned potentials"}, "values": {"plasma_frequency_eV": 6.19, "rms_fermi_velocity_1e5_m_per_s": 5.04, "resistivity_times_mean_free_path_1e-16_ohm_m2": 8.14, "lowest_plasma_frequency_eV": 5.96, "highest_plasma_frequency_eV": 6.38, "resistivity_times_mean_free_path_along_best_axis_1e-16_ohm_m2": 7.56, "resistivity_times_mean_free_path_along_worst_axis_1e-16_ohm_m2": 9.48, "spin_polarisation_of_current_percent": 32}, "ground_state": {"method": "r²SCAN", "program": "dft", "energy_above_hull_meV_per_atom": 4, "magnetic_order": "ferromagnetic"}, "notes_on_the_results": {"notes": ["The plasma frequency is 6.38 eV along c, 6.23 along a and 5.96 along b, with a root mean square of 6.19.", "The resistivity times λ is 7.56 × 10⁻¹⁶ Ω m² along c, 7.64 along a and 9.48 along b, with a harmonic mean of 8.14.", "The mean plasma frequency is 5.03 eV for the majority spin and 3.60 eV for the minority spin, which add in squares. In these sums the two spins have 0.12 and 0.67 states per eV and atom, with root-mean-square velocities of 10.7 and 3.18 × 10⁵ m/s. With one relaxation time, the current's spin polarisation is 32%, in favour of the majority spin."]}, "run_times": {"this_property": ["r²SCAN single point with band energies, 12 runs (9 atoms, 1,296 k-points, spin-polarised): from 35 s (bands at 395 k-points) to 54 s (bands at 320 k-points) on 16 vCPUs (AMD EPYC), summing to 9.3 min.", "BoltzTraP2, band interpolation and Boltzmann transport, 4 runs (9 atoms, 17 bands): from 42 s (350 irreducible k-points) to 78 s (2,106 irreducible k-points) on 4 vCPUs (AMD EPYC), summing to 3.7 min.", "Together these used 2.7 vCPU-hours."]}}